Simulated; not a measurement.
{"formula": "AgGe2SbTe4", "space_group": "Fmm2", "property": "band gap", "method": {"name": "HSE06, without phonons or spin–orbit coupling, but for the values that name the coupling", "program": "dft", "known_error": "In our tests on 80 compounds of Cu or Ag, HSE06 missed the measured gap by 0.35 eV on average, and was usually too narrow."}, "notes": ["HSE06's band edges were sought on its k-mesh, at points where the ground state's bands lie at or near their edges, and where its own levels pointed to a narrower gap. So a place that symmetry doesn't fix is usually taken from those bands, and is only rough.", "The change that spin–orbit coupling makes to the gap is from HSE06 made self-consistent with it.", "Coordinates of k are in the reciprocal axes of the conventional cell.", "The remaining notes are on the crystal's structure and ground state.", "r²SCAN+rVV10 puts Cu's and Ag's filled d levels too high, so such a compound's gap is typically 0.6 to 1.1 eV too narrow, and can close."], "caution": "Some of these results are doubtful; see the notes after them.", "values": {"band_gap_eV": 0.16, "gap_type": "indirect", "valence_top_at": "near k = (0, 0, 0.78)", "conduction_bottom_at": "zone-boundary point k = (0, 0, 1)", "least_direct_gap_eV": 0.39, "least_direct_gap_at": "zone-boundary point k = (0, 0, 1)", "band_gap_with_spin_orbit_eV": 0.1, "least_direct_gap_with_spin_orbit_eV": 0.28}, "structure": {"cell": {"a": 8.433, "b": 12.033, "c": 8.742}, "sites": [["Ag", "4a", 0, 0, 0], ["Ge", "8b", 0.25, 0.25, 0.2328], ["Sb", "4a", 0, 0, 0.4901], ["Te", "8c", 0, 0.2452, 0.9448], ["Te", "8d", 0.2439, 0, 0.715]], "relaxed_in": "r²SCAN+rVV10", "starting_structure": "a calculated one from the Alexandria database"}, "ground_state": {"method": "r²SCAN+rVV10", "program": "dft", "energy_above_hull_meV_per_atom": 40, "band_gap_eV": 0.0, "band_gap_with_spin_orbit_eV": 0.0, "magnetic_order": "none"}, "notes_on_the_results": {"notes": ["At their nearest, the two edges' k-points lie 0.16 Å⁻¹ apart.", "In so narrow a gap the coupling may have inverted the bands, which this calculation doesn't check."]}, "run_times": {"this_property": ["HSE06 single point with band energies, 7 runs (8 atoms): from 15 s (45 k-points, bands at 4 k-points) to 30 s (75 k-points, bands at 4 k-points) on 16 vCPUs, summing to 2.6 min.", "HSE06 single point, 2 runs (8 atoms): 15 s (75 k-points) and 30 s (45 k-points) on 16 vCPUs.", "HSE06+SOC single point with band energies, 4 runs (8 atoms, 45 k-points): from 1.8 min (bands at 2 k-points) to 3.1 min (bands at 10 k-points) on 32 vCPUs, summing to 9.7 min.", "Together these used 6.1 vCPU-hours."]}}